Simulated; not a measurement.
{"material": "amorphous SiO₂/largely crystalline HfO₂ with an oxide layer of 50% Al and 50% W", "family": "dipole layers between amorphous silica and largely crystalline hafnia", "design": {"dopant": "Al", "codopant": "W", "share": 50}, "added_cations_1e14_per_cm2": {"Al": 3.63, "W": 3.63}, "method": "Learned potentials made this structure. NEP89 quenched the two films, and PET-MAD relaxed them, and then, with every mass set to 25 u, melted the middle of the stack at 5000 K, held it at 3200 K for 4.5 ps, cooled it to 1400 K in 9 ps and then to 100 K, and relaxed it. r²SCAN at 500 eV (PAW, Γ point, dipole correction) then relaxed it for up to 12 steps, towards 0.12 eV/Å. Atoms tagged 0 stayed where the potentials put them, and those tagged 2 moved as one body. The undoped stacks' and crystalline oxides' values were calculated beforehand in the DFT code, with the same PAW files. A threshold shift is the vacuum step of a blank, which is the same stack with a layer of HfO₂, less this stack's.", "check_against_measurements": "This method missed its check: for six elements, differences between mean shifts were 0.32 V off, where 0.25 was allowed and predicting no change gives 0.44. That supports a large change's direction, and not its size. The other quantities are unchecked. Measured with Al alone, in other stacks: +40 mV for each 10¹⁴/cm² (Suarez-Segovia et al., IEEE Electron Device Letters), and +0.12 V for 0.56 nm of its oxide (Zheng et al., IEEE Transactions on Electron Devices, 2022). No measured shift was compared for W.", "limits": "There is no silicon channel, gate metal or fixed charge, and the layer was put at the interface by hand. The potentials have no explicit long-range electrostatics. PET-MAD's energies favour large dipoles more than r²SCAN's do, so it probably exaggerates differences between layers. The slab's free faces can set its gap. The melt's height is fixed by an assumed volume for each oxide, which the added thickness mostly repeats.", "note": "This is one small glass. Its step scatters from glass to glass by 0.6 to 1.2 V, depending on the layer, so only the mean of many is a prediction. A state's shares are as the DFT code divides it among the atoms, and another division would give other shares.", "zero_of_the_shifts": "The blank only adds HfO₂ to HfO₂, which should shift nothing, yet its vacuum step lies 0.26 ± 0.05 V from that of the stack with no layer, for an unknown cause. So the zero of these shifts is unsure by about that much, and those from the blank were mostly more negative than the measured ones.", "threshold_shift_of_all_cells_V": {"mean": 0.095, "standard_error": 0.073, "cells": 124, "mean_from_the_stack_with_no_layer": 0.362}, "r2SCAN": {"vacuum_step_hafnia_less_silica_eV": -2.174, "slab_gap_eV": 3.239, "highest_filled_state_shares": {"O": 0.96, "Si": 0.04, "Hf": 0.0, "Al": 0.0, "W": 0.0}, "lowest_empty_state_shares": {"O": 0.42, "Si": 0.0, "Hf": 0.01, "Al": 0.01, "W": 0.56}, "threshold_shift_V": 1.289, "largest_force_left_eV_per_angstrom": 0.103, "dopants": {"Al": {"effective_coordination_number": 4.62, "oxygen_bond_angstrom": 1.819, "share_of_its_oxygens_on_Si": 0.06, "share_of_its_oxygens_on_Hf": 0.69}, "W": {"effective_coordination_number": 3.9, "oxygen_bond_angstrom": 1.785, "share_of_its_oxygens_on_Si": 0.0, "share_of_its_oxygens_on_Hf": 0.44}}, "Si_O_Si_bridges": 47, "oxygens_on_one_Si": 2, "O_O_bonds": 0}, "structure_from_the_learned_potentials": {"cell_angstrom": [10.5, 10.5, 30.0], "elements": "O Si O O O O Si O O O Si O O Si O O Si Si Si O O Si O O O Si Si O Si O O O Si O O Si Si O O Si O Si O Si O O O O Si Si O O Si O O Si O O Si O O O O O O O Si O O O Si O O O Hf O O O O O Hf O O Hf O O Hf O O O Hf O O O Hf O O O Hf O Hf O O O O O O O O O O O Hf O O Hf Hf Hf O O Hf O O Hf Hf Hf Hf Hf Hf Hf O O O Hf Hf Hf O O O O O O Hf O O O O Al O O O W O O Al Al W W O O O O O W O O O Al O O", "tags": "01001000101100110111010010110011010010011000100000010010000101110110111111221222111211221221211221211122211212222211212222212122211111112111121211111111111111111111111111", "positions_angstrom": [[7.891, 5.193, 6.586], [9.378, 1.848, 10.692], [6.822, 0.282, 8.315], [1.609, 0.13, 8.266], [1.849, 1.741, 10.538], [0.536, 1.276, 6.144], [8.693, 3.921, 7.25], [8.406, 7.182, 8.287], [3.624, 9.059, 12.283], [0.491, 7.145, 8.179], [8.842, 4.675, 10.35], [7.86, 1.734, 10.129], [2.058, 3.404, 5.636], [9.74, 7.282, 9.225], [9.743, 6.032, 10.32], [7.137, 9.13, 10.194], [4.563, 2.6, 8.524], [2.462, 8.123, 11.662], [3.428, 5.296, 11.782], [7.287, 4.897, 10.779], [5.439, 8.671, 8.019], [10.331, 9.885, 12.528], [3.94, 5.146, 5.497], [1.858, 6.798, 5.906], [3.229, 5.338, 10.164], [4.308, 0.776, 6.195], [6.228, 6.092, 11.116], [1.056, 8.95, 11.908], [6.03, 9.64, 9.169], [7.02, 7.79, 6.113], [5.768, 10.253, 13.037], [3.81, 1.218, 12.17], [7.302, 1.797, 8.581], [9.51, 8.506, 10.204], [4.41, 7.724, 5.751], [0.564, 7.515, 6.583], [8.167, 8.46, 11.202], [9.622, 7.086, 5.955], [4.414, 2.258, 5.447], [3.155, 2.384, 11.276], [9.52, 4.659, 15.484], [1.221, 1.483, 9.068], [6.127, 2.892, 8.622], [3.434, 6.524, 6.233], [5.036, 5.541, 12.095], [3.928, 3.719, 7.57], [5.436, 10.142, 5.838], [4.317, 1.161, 7.787], [8.194, 6.815, 6.706], [3.628, 3.622, 5.981], [8.135, 2.38, 7.297], [2.558, 6.598, 12.332], [0.884, 2.815, 6.565], [3.536, 6.479, 7.843], [10.142, 1.472, 9.314], [1.424, 10.497, 6.644], [8.848, 4.271, 8.81], [2.868, 0.084, 5.908], [5.616, 8.594, 6.402], [9.52, 3.423, 11.169], [0.703, 9.109, 6.325], [7.278, 7.193, 11.738], [2.954, 3.765, 12.146], [4.944, 10.215, 10.284], [10.112, 3.799, 6.476], [4.107, 2.709, 10.034], [3.775, 6.665, 9.418], [1.507, 2.741, 8.081], [5.381, 6.727, 9.848], [8.859, 9.141, 12.485], [4.599, 10.306, 11.906], [2.89, 7.892, 10.076], [8.469, 7.428, 16.015], [6.517, 0.805, 20.903], [10.086, 0.552, 23.024], [8.338, 9.936, 22.737], [10.036, 0.857, 20.898], [6.586, 9.614, 24.549], [8.337, 7.212, 22.545], [8.333, 1.963, 22.537], [6.13, 10.029, 14.99], [3.144, 0.774, 20.823], [4.767, 8.704, 18.916], [4.835, 8.467, 24.126], [10.123, 8.626, 20.512], [8.33, 0.68, 18.978], [1.334, 8.468, 24.13], [1.334, 4.69, 22.739], [1.148, 3.759, 18.998], [4.835, 9.937, 22.734], [8.334, 3.214, 24.123], [8.347, 8.57, 18.673], [8.336, 4.688, 22.737], [4.277, 5.739, 14.987], [8.41, 7.325, 20.367], [3.086, 1.921, 24.493], [3.09, 7.172, 24.502], [6.642, 8.49, 20.607], [6.585, 5.801, 23.028], [1.561, 8.672, 18.608], [10.094, 10.056, 19.062], [5.303, 1.223, 15.82], [4.833, 4.689, 22.738], [6.582, 7.173, 24.497], [6.584, 1.922, 24.491], [2.893, 6.043, 20.848], [9.721, 3.385, 20.328], [4.831, 7.214, 22.542], [5.607, 8.134, 15.225], [4.833, 1.963, 22.537], [10.081, 1.92, 24.496], [1.334, 9.938, 22.736], [3.084, 0.552, 23.022], [1.332, 7.216, 22.547], [2.962, 0.462, 17.224], [8.254, 2.032, 20.466], [8.336, 8.466, 24.128], [2.934, 4.814, 19.138], [3.084, 9.614, 24.55], [1.331, 1.965, 22.54], [4.834, 3.214, 24.123], [10.087, 9.613, 24.553], [10.082, 7.171, 24.505], [1.352, 7.494, 20.467], [10.084, 5.804, 23.031], [1.217, 2.241, 20.397], [1.333, 3.216, 24.125], [6.587, 0.55, 23.022], [3.084, 5.804, 23.03], [6.517, 9.913, 19.143], [10.168, 6.064, 20.939], [3.087, 3.279, 20.602], [6.583, 3.242, 19.979], [6.708, 4.991, 18.878], [4.836, 7.364, 20.449], [4.78, 2.165, 20.358], [6.584, 4.362, 24.551], [6.826, 6.01, 20.787], [3.235, 5.963, 17.496], [7.243, 3.081, 14.643], [4.861, 5.568, 19.48], [10.084, 4.361, 24.553], [3.13, 10.016, 19.169], [3.083, 4.362, 24.553], [9.855, 9.816, 16.984], [8.091, 9.962, 15.154], [6.633, 9.707, 17.142], [10.272, 4.932, 19.51], [1.249, 0.744, 19.069], [9.986, 6.833, 13.672], [2.973, 2.794, 15.793], [4.649, 6.866, 16.199], [9.456, 1.812, 15.876], [8.664, 5.694, 18.939], [9.716, 0.109, 15.399], [8.224, 8.995, 16.877], [3.949, 1.891, 16.85], [9.815, 6.493, 15.322], [3.269, 8.102, 16.46], [0.19, 10.233, 14.058], [7.557, 3.567, 17.421], [1.118, 6.205, 18.85], [4.18, 3.143, 18.278], [8.391, 3.247, 15.88], [6.022, 6.13, 17.268], [0.79, 6.981, 16.16], [9.951, 0.824, 11.804], [1.994, 7.291, 17.447], [4.917, 0.761, 18.892], [3.072, 8.57, 20.708]]}, "structure_after_r2SCAN": {"cell_angstrom": [10.5, 10.5, 30.0], "elements": "O Si O O O O Si O O O Si O O Si O O Si Si Si O O Si O O O Si Si O Si O O O Si O O Si Si O O Si O Si O Si O O O O Si Si O O Si O O Si O O Si O O O O O O O Si O O O Si O O O Hf O O O O O Hf O O Hf O O Hf O O O Hf O O O Hf O O O Hf O Hf O O O O O O O O O O O Hf O O Hf Hf Hf O O Hf O O Hf Hf Hf Hf Hf Hf Hf O O O Hf Hf Hf O O O O O O Hf O O O O Al O O O W O O Al Al W W O O O O O W O O O Al O O", "tags": "01001000101100110111010010110011010010011000100000010010000101110110111111221222111211221221211221211122211212222211212222212122211111112111121211111111111111111111111111", "positions_angstrom": [[7.891, 5.193, 6.586], [9.373, 1.847, 10.687], [6.822, 0.282, 8.315], [1.609, 0.13, 8.266], [1.848, 1.73, 10.542], [0.536, 1.276, 6.144], [8.693, 3.921, 7.25], [8.406, 7.182, 8.287], [3.576, 9.056, 12.252], [0.491, 7.145, 8.179], [8.852, 4.674, 10.346], [7.856, 1.74, 10.13], [2.058, 3.404, 5.636], [9.74, 7.282, 9.225], [9.748, 6.034, 10.319], [7.104, 9.138, 10.219], [4.563, 2.6, 8.524], [2.441, 8.092, 11.629], [3.427, 5.273, 11.785], [7.299, 4.891, 10.785], [5.439, 8.671, 8.019], [10.327, 9.852, 12.472], [3.94, 5.146, 5.497], [1.858, 6.798, 5.906], [3.232, 5.316, 10.167], [4.308, 0.776, 6.195], [6.225, 6.074, 11.099], [1.031, 8.909, 11.84], [6.03, 9.64, 9.169], [7.02, 7.79, 6.113], [5.8, 10.11, 12.858], [3.832, 1.196, 12.152], [7.302, 1.797, 8.581], [9.48, 8.514, 10.185], [4.41, 7.724, 5.751], [0.564, 7.515, 6.583], [8.148, 8.449, 11.19], [9.622, 7.086, 5.955], [4.414, 2.258, 5.447], [3.159, 2.369, 11.274], [9.01, 4.303, 14.857], [1.221, 1.483, 9.068], [6.127, 2.892, 8.622], [3.434, 6.524, 6.233], [5.04, 5.519, 12.081], [3.928, 3.719, 7.57], [5.436, 10.142, 5.838], [4.317, 1.161, 7.787], [8.194, 6.815, 6.706], [3.628, 3.622, 5.981], [8.135, 2.38, 7.297], [2.553, 6.581, 12.32], [0.884, 2.815, 6.565], [3.536, 6.479, 7.843], [10.141, 1.478, 9.313], [1.424, 10.497, 6.644], [8.848, 4.271, 8.81], [2.868, 0.084, 5.908], [5.616, 8.594, 6.402], [9.521, 3.42, 11.174], [0.703, 9.109, 6.325], [7.257, 7.187, 11.733], [2.952, 3.745, 12.15], [4.887, 10.201, 10.216], [10.112, 3.799, 6.476], [4.106, 2.705, 10.035], [3.775, 6.638, 9.412], [1.507, 2.741, 8.081], [5.382, 6.698, 9.832], [8.851, 9.122, 12.464], [4.565, 10.272, 11.825], [2.886, 7.862, 10.058], [8.299, 7.076, 15.67], [6.28, 0.305, 20.585], [9.854, 0.037, 22.7], [8.106, 9.421, 22.413], [9.802, 0.356, 20.591], [6.354, 9.099, 24.224], [8.105, 6.697, 22.22], [8.101, 1.447, 22.213], [6.035, 9.69, 14.773], [2.947, 0.253, 20.513], [4.541, 8.184, 18.584], [4.603, 7.951, 23.802], [9.897, 8.099, 20.266], [8.102, 0.176, 18.688], [1.102, 7.953, 23.805], [1.102, 4.174, 22.415], [0.922, 3.257, 18.674], [4.603, 9.422, 22.41], [8.102, 2.698, 23.799], [8.171, 8.077, 18.383], [8.104, 4.172, 22.413], [4.068, 5.381, 14.712], [8.184, 6.799, 20.043], [2.854, 1.406, 24.169], [2.858, 6.657, 24.178], [6.417, 7.968, 20.283], [6.353, 5.286, 22.704], [1.311, 8.158, 18.324], [9.878, 9.549, 18.843], [5.096, 0.803, 15.588], [4.601, 4.174, 22.414], [6.35, 6.658, 24.172], [6.352, 1.406, 24.167], [2.66, 5.526, 20.528], [9.492, 2.867, 19.984], [4.599, 6.698, 22.218], [5.35, 7.816, 14.942], [4.601, 1.448, 22.213], [9.849, 1.405, 24.172], [1.102, 9.423, 22.412], [2.852, 0.037, 22.698], [1.1, 6.7, 22.223], [2.71, -0.052, 16.919], [8.008, 1.536, 20.143], [8.104, 7.95, 23.804], [2.701, 4.32, 18.806], [2.852, 9.099, 24.225], [1.099, 1.45, 22.215], [4.602, 2.698, 23.799], [9.855, 9.097, 24.228], [9.85, 6.655, 24.181], [1.124, 6.973, 20.154], [9.852, 5.288, 22.707], [0.98, 1.754, 20.082], [1.101, 2.7, 23.801], [6.355, 0.035, 22.697], [2.852, 5.288, 22.706], [6.282, 9.412, 18.848], [9.938, 5.527, 20.613], [2.852, 2.767, 20.285], [6.365, 2.717, 19.581], [6.455, 4.501, 18.5], [4.61, 6.839, 20.117], [4.544, 1.661, 20.033], [6.352, 3.846, 24.227], [6.592, 5.501, 20.455], [3.04, 5.55, 17.244], [7.127, 2.177, 14.249], [4.635, 5.006, 19.196], [9.852, 3.846, 24.229], [2.899, 9.503, 18.853], [2.851, 3.846, 24.229], [9.725, 9.386, 16.782], [7.997, 9.693, 15.004], [6.457, 9.227, 16.875], [10.037, 4.423, 19.166], [1.04, 0.241, 18.8], [9.87, 6.627, 13.335], [2.695, 2.272, 15.463], [4.414, 6.531, 15.912], [9.354, 1.538, 15.838], [8.425, 5.167, 18.608], [9.619, -0.161, 15.304], [8.087, 8.596, 16.61], [3.669, 1.398, 16.544], [9.569, 6.094, 14.913], [2.955, 7.666, 16.151], [0.194, 10.144, 14.009], [7.144, 3.174, 16.913], [0.868, 5.695, 18.533], [3.915, 2.643, 17.957], [8.126, 2.787, 15.476], [5.775, 5.779, 16.995], [0.533, 6.323, 15.878], [9.942, 0.81, 11.792], [1.725, 6.79, 17.138], [4.675, 0.255, 18.571], [2.848, 8.052, 20.39]]}, "run_times": ["melt and quench of 2 cells with the learned potential PET-MAD, 64 runs (170 atoms): 2,884 to 5,459 s each on 4 vCPUs (AMD EPYC).", "r²SCAN relaxation, 127 runs (170 atoms): 126 to 1,342 s each on 16 vCPUs (AMD EPYC, Intel Xeon).", "HSE06 single point, 4 runs (170 atoms): 478 to 1,537 s each on 16 vCPUs (AMD EPYC, Intel Xeon)."]}